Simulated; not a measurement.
{"formula": "TlAuZrSe3", "space_group": "P2_1/m", "property": "Mössbauer parameters", "of": {"nucleus": "197Au"}, "method": {"name": "r²SCAN+rVV10", "program": "dft", "known_error": "Those of linear gold(I) were 11 to 38% too small, and those of square-planar gold(III) up to 1.9 mm/s off, most of all where the measured one is near zero."}, "notes": ["Spin–orbit coupling is left out, which can move the gradients at and beside Tl and Au. In our tests it moved some heavy elements' by next to nothing, and Bi's in Bi₂Se₃ by over half.", "The remaining notes are on the crystal's structure and ground state.", "Without spin–orbit coupling, a narrow gap in r²SCAN+rVV10 of a compound of Sb, Te, Hg or Tl can be too wide as well as too narrow."], "values": {"sites": {"Au": {"isomer_shift_mm_per_s": null, "quadrupole_splitting_mm_per_s": -0.87, "Vzz_1e21_V_per_m2": -7.98, "asymmetry": 0.41, "Vzz_axis": "towards a neighbouring Se"}}}, "structure": {"cell": {"a": 8.151, "b": 3.894, "c": 10.046, "beta": 110.35}, "sites": [["Tl", "2e", 0.2365, 0.25, 0.2052], ["Au", "2e", 0.436, 0.25, 0.8879], ["Zr", "2e", 0.8027, 0.25, 0.3347], ["Se", "2e", 0.4117, 0.25, 0.6292], ["Se", "2e", 0.778, 0.25, 0.0646], ["Se", "2e", 0.9488, 0.25, 0.6285]], "relaxed_in": "r²SCAN+rVV10", "starting_structure": "a calculated one from the Alexandria database"}, "ground_state": {"method": "r²SCAN+rVV10", "program": "dft", "energy_above_hull_meV_per_atom": 34, "magnetic_order": "none"}, "notes_on_the_results": {"notes": ["The parameters are for atoms at rest. Velocities are for the γ ray of 77.3 keV. The splitting has the sign of eQVzz, for the ground level's tabulated quadrupole moment Q of +547 mb (Stone, IAEA, INDC(NDS)-0833, 2021).", "At Au the isomer shift comes out as −0.89 mm/s.", "By Löwdin's projections in the DFT code, Au's d orbitals hold 9.69 electrons, and dxy + dx²−y² − (dxz + dyz)/2 − dz² is +0.06, with z along the axis of Vzz. These counts move charge from anions to cations, so they compare only between sites with like neighbours, and to about 0.03 electron. A positive imbalance makes Vzz more positive, but uneven p orbitals, which aren't counted, often outweigh it.", "The isomer shift is against a source in Pt, from the density at the nucleus by a straight line that is fitted to the measured shifts of 12 sites. It misses those by nearly a fifth of their range, so the shift isn't given as a value."]}, "run_times": {"this_property": ["r²SCAN+rVV10 single point with electric field gradients (12 atoms, 140 k-points): 57 s on 4 vCPUs (Intel Xeon).", "r²SCAN+rVV10 single point (12 atoms, 140 k-points): 26 s on 16 vCPUs (Intel Xeon).", "Together these used 11 vCPU-minutes."]}}